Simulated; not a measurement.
{"formula": "Ru0.5Ti0.5O2", "space_group": "P4_2/mnm", "property": "random alloy", "of": {"alloy": "Ru1-xTixO2", "x": 0.5}, "method": {"name": "r²SCAN on a special quasirandom cell of 60 atoms, at 0 K and without the entropy of mixing", "program": "The DFT code, and icet 4.0 for the arrangement", "known_error": "We have no test on such alloys, and in our tests on six alloys of two metals, the mixing energy missed the measured or fitted one by 17 meV per atom on average, and by 48 in Cu–Au."}, "notes": ["In our tests on metals, r²SCAN made strong magnets' moments 14% too large on average, and gave moments to many that have no magnetic order, which can also shift a mixing energy.", "Without a U, r²SCAN's gap in a compound with moments on an open d shell can be several times too narrow, or missing.", "Spin–orbit coupling is left out, though it is strong on Ru, and can change or remove the moments, and with them the order and any gap.", "The distances are means over each shared site's 6 nearest atoms.", "The formation energy is relative to ω-Ti (lower in r²SCAN than its usual form), hcp Ru and O₂ molecules.", "The TiO₂ on the hull lies 14 meV per atom below its usual form, which is in space group P4_2/mnm (COD 9001681).", "Our list of phases has no other structure of this formula, so none was compared."], "caution": "Some of these results are doubtful; see the notes after them.", "values": {"mixing_energy_meV_per_atom": 34.1, "interaction_parameter_eV_per_shared_site": 0.41, "formation_energy_eV_per_atom": -2.219, "net_spin_moment_μB_per_atom": 0.0, "mean_sizes_of_spin_moments_in_atomic_spheres_μB": {"Ru": 0.96}, "density_g_per_cm3": 5.6, "volume_Å3_per_atom": 10.52, "volume_above_vegards_law_percent": 0.7, "mean_nearest_neighbour_distances_Å": {"Ru–O": 1.98, "Ti–O": 1.96}}, "structure": {"cell": {"a": 4.595, "c": 2.99}, "sites": [[{"Ru": 0.5, "Ti": 0.5}, "2a", 0, 0, 0], ["O", "4f", 0.3015, 0.3015, 0]], "relaxed_in": "r²SCAN", "starting_structure": "one between the relaxed RuO2 and TiO2, both begun in the structure of RuO2, which is a measured one from the Crystallography Open Database"}, "ground_state": {"method": "r²SCAN", "program": "dft", "energy_above_hull_meV_per_atom": 41}, "notes_on_the_results": {"notes": ["The cell has no gap in r²SCAN, so HSE06 wasn't run.", "By a learned potential, TiO2 would distort in this structure and gain 1 meV per atom. Its energy and volume leave that out, while the alloy's cell was free to distort, so the mixing energy may be too low, and the departure from Vegard's law may be the distortion's.", "Among measured and predicted phases the hull is of RuO2 (P4_2/mnm) and TiO2 (I4_1/amd), and lies 7 meV per atom below the end members in this structure, from which the mixing energy is taken.", "The mixing energy takes the end members on the cell's own k-points, and would be 34.1 meV per atom with them on their usual meshes. In our tests on small cells of metals, the k-points left errors of up to 4 meV per atom in the mixing energy.", "The cell's spins were started in the antiferromagnetic order that was found for RuO2. No other start was tried, so a lower state may exist, and a real alloy's spins may be disordered. The mixing energy is taken from each end member's own lowest state, which for TiO2 has no moments.", "The structure is the supercell's average, in RuO2's symmetry, and the atoms lie up to 0.09 Å from its sites. A learned potential took the relaxation's first steps, and DFT finished it."]}, "run_times": {"this_property": ["r²SCAN single point, 13 runs: from 2 s (6 atoms, 576 k-points) to 2.1 min (12 atoms, 216 k-points, spin-polarised, light settings) on 4 vCPUs (AMD EPYC), summing to 5.2 min.", "r²SCAN single point, 4 runs: from 10 s (12 atoms, 216 k-points, spin-polarised, light settings) to 54 min (60 atoms, 168 k-points, spin-polarised) on 16 vCPUs, summing to 56 min.", "r²SCAN relaxation, 4 runs (6 atoms): from 3 s (90 k-points, 2 steps) to 14 s (588 k-points, 6 steps) on 4 vCPUs, summing to 31 s.", "r²SCAN relaxation, 2 runs (spin-polarised): 38 s (6 atoms, 588 k-points, 5 steps) and 23 min (60 atoms, 80 k-points, 3 steps) on 16 vCPUs (AMD EPYC).", "r²SCAN single point with band energies (6 atoms, 1,408 k-points, bands at 527 k-points, spin-polarised): 19 s on 16 vCPUs (AMD EPYC).", "r²SCAN single point with band energies, 2 runs (6 atoms, 144 k-points): 2 s (bands at 13 k-points) and 3 s (bands at 106 k-points) on 4 vCPUs (AMD EPYC).", "The learned potential PET-MAD, first guess at the structure, which DFT may not use (6 atoms): 14 s on 4 vCPUs (Intel Xeon).", "The learned potential PET-OMat, relaxations of the shaken end members, with the choice of their supercell (60 atoms): 32 s on 4 vCPUs (Intel Xeon).", "icet and the learned potential PET-OMat, search for a special quasirandom structure, and its relaxation to start DFT from (60 atoms): 27 s on 4 vCPUs (Intel Xeon).", "r²SCAN relaxation, unconverged, 3 runs (60 atoms, 80 k-points, spin-polarised, 6 steps): 28 to 65 min each on 16 vCPUs (AMD EPYC), summing to 2.6 h.", "Together these used 63 vCPU-hours.", "Its runs, timed or not, include those on its pure end members."]}}